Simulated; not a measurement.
{"formula": "Sr2MgPt3As4", "space_group": "P-4m2", "property": "optical response and colour of a metal", "method": {"name": "r²SCAN", "program": "dft", "known_error": "In our tests on 21 metals, its reflectance near 633 nm missed the measured one by 4 percentage points in the median, but by 19 to 28 in copper, TiN and AuAl₂, and in an earlier test by 38 in VN."}, "notes": ["The spectrum is that of independent particles, without local fields or spin–orbit coupling. The free electrons' damping isn't calculated, but taken as 0.1 eV. The transitions between bands are smeared by 0.1 eV, and their lifetimes, which would smooth peaks and dips, are left out.", "A reflectance is a flat surface's at normal incidence, and the colour is that of its mirror reflection in daylight. They and ε are means over polarisations. The film is free-standing and has that mean ε, and the sunlight is AM1.5G. The sphere is far smaller than the wavelength, and a value for a range is a mean over photon energy. The dip is the lowest clear local minimum from 390 to 750 nm, and its place is only rough.", "The lowest plasmon is taken as the first energy at which ε₁ rises through zero with an ε₂ under 2, or under 5 if that zero is sharp. The strongest peak of energy loss can lie far higher. Over 8 eV ε₁ often grazes zero, so the plasmon can be many eV wide, and another zero could have counted. Its energy hasn't been tested against measurement."], "structure": {"cell": {"a": 4.437, "c": 10.43}, "sites": [["Sr", "2g", 0, 0.5, 0.2609], ["Mg", "1a", 0, 0, 0], ["Pt", "1b", 0.5, 0.5, 0], ["Pt", "2g", 0, 0.5, 0.6141], ["As", "1c", 0.5, 0.5, 0.5], ["As", "1d", 0, 0, 0.5], ["As", "2g", 0, 0.5, 0.857]], "relaxed_in": "r²SCAN", "starting_structure": "a calculated one from the Alexandria database"}, "values": {"unscreened_plasma_energy_of_free_electrons_eV": 3.86, "least_unscreened_plasma_energy_over_polarisations_eV": 2.49, "polarisation_of_plasmon_and_onset": "across c", "lowest_plasmon_eV": 15.35, "interband_onset_eV": null, "reflectance_percent": {"450 nm": 32, "550 nm": 35, "633 nm": 43, "650 nm": 47}, "permittivity_at_633_nm": {"ε1": -1.7, "ε2": 7.2}, "dip_in_reflectance": {"wavelength_nm": 420, "reflectance_percent": 31}, "interband_ε2": {"0.5 eV": 50, "0.75 eV": 26, "1 eV": 31, "1.25 eV": 23, "1.5 eV": 16, "2 eV": 6.8, "3 eV": 7.6, "5 eV": 7.5}, "plasmonic_quality_−ε1/ε2_at_633_nm": 0.24, "colour_CIELAB": {"L*": 66, "a*": 2, "b*": 5, "C*": 5}, "sunlight_absorbed_by_an_opaque_piece_percent": 47, "daylight_through_a_10_nm_film_percent": 49, "width_of_hyperbolic_range_eV": 0.0, "absorption_of_a_small_sphere_in_water_um2_per_um3": {"400 to 700 nm": 23, "700 to 1350 nm": 7.7}, "mean_interband_ε2_from_800_to_2500_nm": 27}, "ground_state": {"method": "r²SCAN", "program": "dft", "energy_above_hull_meV_per_atom": 90, "magnetic_order": "none"}, "notes_on_the_results": {"notes": ["The free electrons' plasma energy is 3.86 eV (4.4 across c and 2.5 along c). The plasmon is given for light polarised across c, where the crystal conducts best. That polarisation's ε₁ first rises through zero at 2.14 eV, but with an ε₂ of 7.7 that is too damped to count as a plasmon. The lowest zero that is sharp, or has little loss, is the plasmon at 15.35 eV.", "Up to 8 eV, the mean ε₂ of the transitions between bands has a local peak of 9.1 at 3.6 eV. For light polarised across c, the ε₂ of the transitions between bands is already over 1 at 0.3 eV, the lowest energy that is looked at, so no onset is given. A clear window, in which it stays under 1 just above the plasmon, is looked for only where the plasmon lies under 5 eV.", "At 633 nm, depending on the polarisation, it reflects 45% across c and 37% along c, a contrast of 8 points.", "Between 0.5 and 5 eV, a small sphere of it in water absorbs with its most prominent peak at 1.95 eV, where its cross-section for each volume is 27 μm² per μm³ and ε is −1.0 + 6.1i for the polarisation that absorbs most. By 5 eV that cross-section has risen further, to 46. The sphere's plasmon needs ε₁ near −3.5 and a small ε₂.", "From 5.57 eV to 6.41 eV, ε₁ is negative for one polarisation and positive for another, and that is the widest of several such stretches. But to count as hyperbolic it has to be larger in size than ε₂ in both, and no such range is 0.05 eV wide. Within that stretch it comes nearest at 6.12 eV, where ε is 2.5 + 8.4i across c and −1.3 + 6.3i along c."]}, "run_times": {"this_property": ["r²SCAN single point with independent-particle optics (10 atoms, 294 k-points, 147-point k-mesh for the optics, 157 bands, k·p interpolation between the k-points): 2.1 min on 4 vCPUs (AMD EPYC)."]}}